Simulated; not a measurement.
{"formula": "Cr2MnAl", "space_group": "P4mm", "property": "orbital make-up of the electronic states", "method": {"name": "r²SCAN, with Löwdin's projections of the states", "program": "our DFT code", "known_error": "In our tests on 61 crystals, our DFT code and VASP agreed within 0.05 eV on a centre and 1 point on a share nine times in ten, but another choice of orbitals often changes a share by 10 to 60% of itself, and typically moves a centre by 0.1 eV, or by 0.3 for an early metal's d and 0.7 for a metal's p."}, "notes": ["Our DFT code projects the states on free atoms' orbitals, made orthogonal by Löwdin's method, and our own script averages over energy, so counts and shares are approximate.", "A shell's centre is the mean energy of the middle 80% of its filled states, over all its element's atoms, and its marks are the means around their 10% and 90% points. Its count includes its share of the bonds, so a formally empty shell has one too.", "Energies are from the Fermi level, and states are counted down to −12 eV, or −17 for Cr 3d and Al 3p. A shell may have gaps between its marks, so its centre is a mean and needn't be a level. Weight in a distant band can pull a mark far out, and the centre too.", "Densities of states are of both spins, and are converged to about 5%, except beside narrow peaks and in dips. Those at the Fermi level are averaged over about 0.1 eV, so beside a steep edge they take in its tail.", "The rest of the states lies in shells that aren't named, such as most elements' outer s, or in no orbital, as between the atoms. Most metals' empty p shells aren't projected on, so their neighbours' counts and shares take in part of that weight.", "The remaining notes are on the crystal's structure and ground state.", "r²SCAN puts the magnetic metals Cr, Fe and Co too low in energy beside many of their compounds, so one that has been made can seem unstable, most of all where that element is among its competing phases.", "r²SCAN can give a metal moments that are too large, or that the real one lacks, and can choose the wrong order.", "r²SCAN's large moments on Cr made several metals' volumes over 5% too large in our tests."], "values": {"filled_shells": {"Cr 3d": {"electrons_per_atom": 5.1, "centre_eV": -2.68, "lower_mark_eV": -4.3, "upper_mark_eV": -1.3}, "Mn 3d": {"electrons_per_atom": 5.7, "centre_eV": -3.15, "lower_mark_eV": -4.6, "upper_mark_eV": -1.2}, "Al 3p": {"electrons_per_atom": 2.5, "centre_eV": -3.82, "lower_mark_eV": -7.2, "upper_mark_eV": -1.4}}, "states_at_the_fermi_level_per_eV_per_atom": 0.58, "mean_states_per_eV_per_atom_in_ranges_from_the_fermi_level": {"−1.5 to 0 eV": 0.38, "−0.3 to 0 eV": 0.49, "0 to 0.3 eV": 0.71, "0 to 1.5 eV": 1.21}, "shares_at_the_fermi_level_percent": {"Cr 3d": 56, "Mn 3d": 28, "Al 3p": 5, "the rest": 10}, "states_at_the_fermi_level_per_eV_per_atom_of_its_element": {"Cr 3d": 0.66, "Mn 3d": 0.65, "Al 3p": 0.12}}, "structure": {"cell": {"a": 3.036, "c": 5.8}, "sites": [["Cr", "1a", 0, 0, 0], ["Cr", "1b", 0.5, 0.5, 0.2381], ["Mn", "1a", 0, 0, 0.4871], ["Al", "1b", 0.5, 0.5, 0.7419]], "relaxed_in": "r²SCAN", "starting_structure": "a calculated one from the Alexandria database"}, "ground_state": {"method": "r²SCAN", "program": "our DFT code", "energy_above_hull_meV_per_atom": 72, "magnetic_order": "ferrimagnetic"}, "notes_on_the_results": {"notes": ["Within 1.5 eV of the Fermi level the density of states, per eV and atom and averaged over about 0.1 eV, is highest (1.82) at +0.80 eV. Within 1.5 eV of the Fermi level it is lowest (0.26) at −0.65 eV."]}, "run_times": {"this_property": ["Our DFT code, r²SCAN single point with density of states (4 atoms, 864 k-points, 5,808-point k-mesh for the density of states, spin-polarised): 38 s on 4 vCPUs (AMD EPYC)."]}}